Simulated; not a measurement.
{"formula": "Cs2CuICl6", "space_group": "I4/mmm", "property": "Bader charges", "method": {"name": "r²SCAN+rVV10, with Bader's analysis of the density", "program": "our DFT code", "known_error": "In our tests on over 100 crystals, our DFT code's and VASP's mean charges of an element differed by 0.01 e in the median, and by about 0.3 e at most, in perchlorates, where our DFT code's match a calculation with all the electrons."}, "notes": ["A Bader charge is not an oxidation state: in a salt it's usually smaller, and in an alloy it also counts how the atoms share the space.", "Our own script averages the atoms' charges, and gives any maximum of the density on a bond between two like atoms of a non-metal or metalloid to those atoms.", "The values leave out spin–orbit coupling.", "The remaining notes are on the crystal's structure and ground state.", "The ground state's two gaps alone don't show whether spin–orbit coupling has inverted the bands.", "r²SCAN+rVV10 puts Cu's and Ag's filled d levels too high, so such a compound's gap is typically 1 to 2 eV too narrow, and can close.", "With spin–orbit coupling a gap in r²SCAN+rVV10 is usually too narrow, unless the bands are inverted, so it needn't be nearer the real one than the gap without."], "values": {"mean_charges_e": {"Cs": 0.9, "Cu": 0.96, "I": 0.59, "Cl": -0.56}, "mean_basin_volumes_Å3": {"Cs": 40.4, "Cu": 10.3, "I": 31.5, "Cl": 31.0}}, "structure": {"cell": {"a": 7.612, "c": 10.676}, "sites": [["Cs", "4d", 0, 0.5, 0.25], ["Cu", "2a", 0, 0, 0], ["I", "2b", 0, 0, 0.5], ["Cl", "4e", 0, 0, 0.2638], ["Cl", "8h", 0.2051, 0.2051, 0]], "relaxed_in": "r²SCAN+rVV10", "starting_structure": "a calculated one from the Alexandria database"}, "ground_state": {"method": "r²SCAN+rVV10", "program": "our DFT code", "energy_above_hull_meV_per_atom": 32, "magnetic_order": "none"}, "run_times": {"this_property": ["Our DFT code, r²SCAN+rVV10 single point with Bader charges (10 atoms, 5×5×5 k-mesh): 30 s on 4 vCPUs (Intel Xeon)."]}}